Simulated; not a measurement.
{"material": "amorphous SiO₂/largely crystalline HfO₂ with an oxide layer of 75% Zr and 25% Ti", "family": "dipole layers between amorphous silica and largely crystalline hafnia", "design": {"dopant": "Zr", "codopant": "Ti", "share": 25}, "added_cations_1e14_per_cm2": {"Ti": 1.81, "Zr": 5.44}, "method": "Learned potentials made this structure. NEP89 quenched the two films, and PET-MAD relaxed them, and then, with every mass set to 25 u, melted the middle of the stack at 5000 K, held it at 3200 K for 4.5 ps, cooled it to 1400 K in 9 ps and then to 100 K, and relaxed it. r²SCAN at 500 eV (PAW, Γ point, dipole correction) then relaxed it for up to 12 steps, towards 0.12 eV/Å. Atoms tagged 0 stayed where the potentials put them, and those tagged 2 moved as one body. The undoped stacks' and crystalline oxides' values were calculated beforehand in the DFT code, with the same PAW files. A threshold shift is the vacuum step of a blank, which is the same stack with a layer of HfO₂, less this stack's.", "check_against_measurements": "This method missed its check: for six elements, differences between mean shifts were 0.32 V off, where 0.25 was allowed and predicting no change gives 0.44. That supports a large change's direction, and not its size. The other quantities are unchecked. Measured with Ti alone, in other stacks: about +0.25 V for 1 nm of its oxide (Maeng et al., Applied Physics Letters 96, 082905, 2010). No measured shift was compared for Zr.", "limits": "There is no silicon channel, gate metal or fixed charge, and the layer was put at the interface by hand. The potentials have no explicit long-range electrostatics. PET-MAD's energies favour large dipoles more than r²SCAN's do, so it probably exaggerates differences between layers. The slab's free faces can set its gap. The melt's height is fixed by an assumed volume for each oxide, which the added thickness mostly repeats.", "note": "This is one small glass. Its step scatters from glass to glass by 0.6 to 1.2 V, depending on the layer, so only the mean of many is a prediction. A state's shares are as the DFT code divides it among the atoms, and another division would give other shares.", "zero_of_the_shifts": "The blank only adds HfO₂ to HfO₂, which should shift nothing, yet its vacuum step lies 0.26 ± 0.05 V from that of the stack with no layer, for an unknown cause. So the zero of these shifts is unsure by about that much, and those from the blank were mostly more negative than the measured ones. This layer's mean shift is negative from the blank and positive from the stack with no layer, so the calculation doesn't show which way it moves a threshold.", "threshold_shift_of_all_cells_V": {"mean": -0.047, "standard_error": 0.061, "cells": 127, "mean_from_the_stack_with_no_layer": 0.218}, "r2SCAN": {"vacuum_step_hafnia_less_silica_eV": -1.389, "slab_gap_eV": 3.684, "highest_filled_state_shares": {"Si": 0.0, "O": 0.93, "Hf": 0.06, "Zr": 0.01, "Ti": 0.0}, "lowest_empty_state_shares": {"Si": 0.0, "O": 0.23, "Hf": 0.06, "Zr": 0.05, "Ti": 0.65}, "threshold_shift_V": -0.155, "largest_force_left_eV_per_angstrom": 0.065, "dopants": {"Ti": {"effective_coordination_number": 3.81, "oxygen_bond_angstrom": 1.822, "share_of_its_oxygens_on_Si": 0.0, "share_of_its_oxygens_on_Hf": 0.75}, "Zr": {"effective_coordination_number": 4.91, "oxygen_bond_angstrom": 2.057, "share_of_its_oxygens_on_Si": 0.32, "share_of_its_oxygens_on_Hf": 0.44}}, "Si_O_Si_bridges": 45, "oxygens_on_one_Si": 7, "O_O_bonds": 0}, "structure_from_the_learned_potentials": {"cell_angstrom": [10.5, 10.5, 29.0], "elements": "Si O Si Si Si O O O O Si O O Si O O O O O Si O O Si O O Si Si O Si O Si O O O O Si O O Si O Si O O O Si Si O Si Si Si O Si O O O Si O O O O O O O O Si O O O O O Si O O Hf O Hf O O O O O O Hf O O O Hf Hf O Hf O O Hf Hf Hf O O Hf O Hf O O Hf Hf Hf O Hf O O O Hf O O Hf Hf Hf O O O O O O Hf O O Hf O O O O O O O O O O Hf O O Hf Hf O O O O O Zr Zr O O O O O O O O Ti O O Zr Ti O O O O Zr Zr Zr O", "tags": "000010011100010000011100110110011101101110000110110000111001101111001000221212122212212122222111211121122122221122122121122111222221111112111111111111111111111111111111", "positions_angstrom": [[8.664, 9.329, 6.247], [10.185, 8.838, 6.186], [7.684, 6.596, 6.1], [7.259, 2.282, 8.526], [7.821, 8.599, 11.631], [2.057, 10.131, 6.168], [5.978, 1.662, 7.733], [2.699, 5.29, 11.082], [4.296, 6.908, 12.364], [2.783, 2.393, 9.103], [9.453, 3.037, 5.254], [3.985, 9.291, 7.644], [4.941, 5.082, 6.274], [10.228, 10.427, 9.596], [10.035, 4.465, 7.503], [1.264, 8.725, 8.232], [8.048, 9.364, 7.767], [1.68, 3.224, 8.3], [7.469, 8.053, 8.567], [3.491, 9.439, 12.937], [3.672, 7.312, 9.684], [2.647, 10.444, 14.05], [6.226, 5.941, 5.757], [8.746, 0.332, 5.637], [5.282, 4.347, 9.186], [3.976, 6.261, 10.914], [8.416, 2.32, 7.411], [9.08, 0.679, 10.505], [4.18, 3.176, 9.304], [5.539, 1.998, 6.187], [4.389, 0.881, 5.916], [0.41, 5.963, 12.266], [0.187, 7.999, 10.536], [7.814, 1.265, 9.659], [3.386, 0.126, 6.958], [2.09, 2.221, 10.546], [0.435, 4.833, 9.954], [2.026, 5.938, 6.121], [8.513, 10.032, 11.532], [3.552, 10.052, 11.306], [6.776, 3.706, 9.116], [6.88, 1.986, 5.264], [7.811, 8.13, 5.499], [4.512, 8.522, 8.945], [0.859, 4.606, 8.417], [9.717, 1.862, 11.341], [2.533, 2.125, 12.132], [1.22, 8.806, 6.611], [1.19, 4.841, 11.392], [5.229, 5.33, 10.466], [9.922, 4.499, 5.874], [8.8, 5.603, 5.478], [1.813, 5.718, 7.722], [5.887, 7.891, 8.426], [10.433, 7.48, 12.037], [1.116, 3.499, 12.321], [3.828, 1.073, 11.702], [4.932, 5.23, 7.877], [3.539, 5.602, 5.655], [2.127, 9.729, 10.595], [1.717, 0.996, 13.148], [0.9, 5.006, 5.357], [4.689, 9.524, 10.267], [0.843, 9.254, 9.712], [7.759, 8.01, 10.133], [6.503, 8.632, 12.533], [4.967, 3.49, 5.963], [1.839, 7.519, 5.868], [0.591, 8.398, 13.162], [8.409, 1.913, 5.84], [7.998, 6.759, 7.715], [3.024, 1.074, 8.201], [6.278, 5.34, 22.221], [7.39, 3.59, 21.93], [2.723, 8.512, 17.014], [10.111, 0.088, 21.733], [2.653, 10.363, 18.039], [7.72, 1.841, 23.744], [8.782, 2.723, 18.739], [4.911, 1.837, 23.696], [10.11, 3.583, 21.728], [3.614, 0.087, 23.319], [9.086, 7.734, 19.352], [2.142, 0.086, 21.927], [7.391, 0.092, 21.931], [1.952, 1.83, 18.083], [1.026, 1.837, 22.209], [4.268, 4.823, 15.557], [1.028, 8.837, 22.212], [2.47, 8.838, 23.742], [2.469, 1.84, 23.735], [8.866, 3.587, 23.317], [1.028, 5.336, 22.21], [0.064, 6.708, 18.635], [6.185, 2.046, 20.087], [5.497, 0.271, 17.999], [6.279, 8.841, 22.218], [6.309, 6.539, 14.654], [7.238, 7.164, 19.535], [6.679, 7.107, 17.558], [4.862, 0.09, 21.736], [3.778, 6.964, 19.824], [2.665, 5.066, 16.934], [8.865, 0.09, 23.319], [7.722, 5.338, 23.746], [4.09, 2.764, 14.877], [10.164, 1.838, 23.689], [4.912, 5.339, 23.695], [2.14, 7.087, 21.928], [6.276, 1.84, 22.22], [5.99, 2.398, 14.697], [9.473, 9.571, 15.498], [3.614, 7.086, 23.32], [3.612, 3.587, 23.319], [4.152, 10.28, 19.561], [10.109, 7.086, 21.728], [4.912, 8.837, 23.692], [3.067, 8.799, 20.336], [2.469, 5.337, 23.741], [8.488, 1.323, 13.752], [0.965, 2.074, 19.913], [8.868, 7.088, 23.32], [7.722, 8.844, 23.746], [1.066, 3.86, 17.893], [4.777, 3.716, 19.613], [6.227, 5.464, 20.049], [4.861, 7.088, 21.736], [10.164, 5.336, 23.685], [4.861, 3.588, 21.737], [2.141, 3.589, 21.924], [10.164, 8.833, 23.688], [4.341, 5.438, 18.011], [0.425, 8.519, 17.364], [6.133, 8.693, 20.06], [1.933, 6.73, 15.936], [6.05, 9.092, 17.021], [0.597, 5.458, 20.115], [7.39, 7.091, 21.936], [10.316, 3.657, 19.625], [7.059, 1.667, 18.335], [3.426, 5.079, 20.248], [7.958, 10.122, 17.863], [2.197, 6.866, 18.4], [9.45, 5.215, 18.01], [0.186, 1.074, 17.297], [8.135, 5.769, 14.116], [9.75, 2.762, 13.115], [8.785, 7.456, 12.399], [2.946, 2.96, 16.628], [4.422, 8.364, 15.767], [3.637, 1.971, 19.333], [7.747, 4.628, 15.827], [3.413, 3.109, 13.103], [4.378, 8.424, 18.251], [7.987, 1.882, 16.431], [9.699, 10.055, 17.179], [3.677, 0.816, 14.902], [6.026, 3.458, 17.817], [5.124, 7.99, 13.783], [7.219, 1.101, 14.918], [9.618, 6.525, 15.085], [8.51, 4.28, 12.938], [6.51, 9.873, 15.246], [10.301, 3.317, 15.068], [9.298, 3.513, 16.671], [5.941, 5.264, 16.617], [0.308, 8.08, 15.106], [1.966, 9.469, 15.189]]}, "structure_after_r2SCAN": {"cell_angstrom": [10.5, 10.5, 29.0], "elements": "Si O Si Si Si O O O O Si O O Si O O O O O Si O O Si O O Si Si O Si O Si O O O O Si O O Si O Si O O O Si Si O Si Si Si O Si O O O Si O O O O O O O O Si O O O O O Si O O Hf O Hf O O O O O O Hf O O O Hf Hf O Hf O O Hf Hf Hf O O Hf O Hf O O Hf Hf Hf O Hf O O O Hf O O Hf Hf Hf O O O O O O Hf O O Hf O O O O O O O O O O Hf O O Hf Hf O O O O O Zr Zr O O O O O O O O Ti O O Zr Ti O O O O Zr Zr Zr O", "tags": "000010011100010000011100110110011101101110000110110000111001101111001000221212122212212122222111211121122122221122122121122111222221111112111111111111111111111111111111", "positions_angstrom": [[8.664, 9.329, 6.247], [10.185, 8.838, 6.186], [7.684, 6.596, 6.1], [7.259, 2.282, 8.526], [7.915, 8.709, 11.582], [2.057, 10.131, 6.168], [5.978, 1.662, 7.733], [2.739, 5.353, 11.062], [4.353, 7.016, 12.31], [2.798, 2.407, 9.083], [9.453, 3.037, 5.254], [3.985, 9.291, 7.644], [4.941, 5.082, 6.274], [10.297, 10.526, 9.506], [10.035, 4.465, 7.503], [1.264, 8.725, 8.232], [8.048, 9.364, 7.767], [1.68, 3.224, 8.3], [7.469, 8.053, 8.567], [3.596, 9.587, 12.868], [3.66, 7.335, 9.666], [2.793, 10.63, 13.966], [6.226, 5.941, 5.757], [8.746, 0.332, 5.637], [5.294, 4.361, 9.188], [4.017, 6.31, 10.897], [8.416, 2.32, 7.411], [9.15, 0.762, 10.427], [4.186, 3.196, 9.308], [5.539, 1.998, 6.187], [4.389, 0.881, 5.916], [0.468, 6.072, 12.235], [0.209, 8.081, 10.478], [7.808, 1.256, 9.648], [3.386, 0.126, 6.958], [2.074, 2.245, 10.505], [0.448, 4.891, 9.944], [2.026, 5.938, 6.121], [8.675, 10.1, 11.474], [3.603, 10.149, 11.233], [6.782, 3.707, 9.116], [6.88, 1.986, 5.264], [7.811, 8.13, 5.499], [4.512, 8.522, 8.945], [0.859, 4.606, 8.417], [9.767, 2.006, 11.185], [2.604, 2.229, 12.05], [1.22, 8.806, 6.611], [1.23, 4.937, 11.361], [5.26, 5.365, 10.456], [9.922, 4.499, 5.874], [8.8, 5.603, 5.478], [1.813, 5.718, 7.722], [5.887, 7.891, 8.426], [10.523, 7.596, 11.988], [1.181, 3.593, 12.271], [3.897, 1.179, 11.58], [4.932, 5.23, 7.877], [3.539, 5.602, 5.655], [2.169, 9.8, 10.552], [1.817, 1.126, 13.078], [0.9, 5.006, 5.357], [4.727, 9.553, 10.228], [0.88, 9.333, 9.676], [7.792, 8.048, 10.123], [6.59, 8.795, 12.458], [4.967, 3.49, 5.963], [1.839, 7.519, 5.868], [0.741, 8.534, 13.049], [8.409, 1.913, 5.84], [7.998, 6.759, 7.715], [3.024, 1.074, 8.201], [6.492, 5.674, 21.979], [7.604, 3.924, 21.689], [2.867, 8.799, 16.888], [10.325, 0.422, 21.491], [2.805, 10.656, 17.853], [7.934, 2.175, 23.503], [8.937, 2.98, 18.529], [5.126, 2.171, 23.455], [10.324, 3.917, 21.487], [3.828, 0.421, 23.078], [9.289, 8.068, 19.108], [2.356, 0.42, 21.686], [7.605, 0.426, 21.689], [2.087, 2.098, 17.883], [1.24, 2.171, 21.968], [4.402, 5.06, 15.357], [1.242, 9.171, 21.971], [2.684, 9.172, 23.5], [2.683, 2.174, 23.494], [9.08, 3.921, 23.076], [1.242, 5.67, 21.969], [0.232, 6.984, 18.428], [6.359, 2.364, 19.869], [5.633, 0.584, 17.803], [6.493, 9.175, 21.977], [6.454, 6.717, 14.512], [7.454, 7.46, 19.326], [6.852, 7.39, 17.37], [5.076, 0.424, 21.495], [3.944, 7.293, 19.628], [2.828, 5.318, 16.728], [9.079, 0.424, 23.078], [7.936, 5.672, 23.505], [4.243, 2.991, 14.705], [10.378, 2.172, 23.447], [5.126, 5.673, 23.454], [2.354, 7.421, 21.687], [6.49, 2.174, 21.978], [6.132, 2.622, 14.487], [9.624, 9.789, 15.356], [3.828, 7.42, 23.079], [3.826, 3.921, 23.078], [4.305, 10.633, 19.372], [10.323, 7.42, 21.487], [5.126, 9.171, 23.45], [3.214, 9.139, 20.133], [2.683, 5.671, 23.5], [8.582, 1.416, 13.573], [1.128, 2.393, 19.695], [9.082, 7.422, 23.079], [7.936, 9.178, 23.504], [1.165, 4.116, 17.64], [4.951, 4.027, 19.395], [6.431, 5.76, 19.818], [5.075, 7.422, 21.494], [10.378, 5.67, 23.444], [5.075, 3.922, 21.495], [2.355, 3.923, 21.682], [10.378, 9.167, 23.447], [4.497, 5.756, 17.788], [0.598, 8.782, 17.192], [6.371, 9.006, 19.817], [2.028, 6.939, 15.782], [6.212, 9.365, 16.894], [0.793, 5.746, 19.884], [7.604, 7.425, 21.694], [10.458, 3.963, 19.409], [7.195, 1.963, 18.117], [3.607, 5.396, 20.02], [8.074, 10.369, 17.65], [2.365, 7.187, 18.231], [9.564, 5.488, 17.885], [0.328, 1.313, 17.116], [8.281, 5.953, 13.958], [9.788, 2.902, 12.97], [8.881, 7.585, 12.371], [3.098, 3.21, 16.443], [4.555, 8.556, 15.635], [3.782, 2.277, 19.14], [7.886, 4.862, 15.686], [3.519, 3.251, 12.942], [4.543, 8.739, 18.096], [8.117, 2.139, 16.226], [9.841, 10.292, 17.032], [3.826, 1.037, 14.777], [6.154, 3.731, 17.6], [5.206, 8.145, 13.69], [7.328, 1.298, 14.759], [9.748, 6.718, 14.973], [8.579, 4.436, 12.788], [6.61, 10.09, 15.093], [10.39, 3.483, 14.88], [9.445, 3.765, 16.503], [6.085, 5.564, 16.418], [0.441, 8.266, 14.996], [2.097, 9.676, 15.085]]}, "run_times": ["melt and quench of 2 cells with the learned potential PET-MAD, 64 runs (168 atoms): 2,771 to 4,837 s each on 4 vCPUs (AMD EPYC, Intel Xeon).", "r²SCAN relaxation, 128 runs (168 atoms): 106 to 725 s each on 16 vCPUs (AMD EPYC, Intel Xeon).", "HSE06 single point, 4 runs (168 atoms): 511 to 561 s each on 16 vCPUs (AMD EPYC)."]}